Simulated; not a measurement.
{"formula": "C18H10N2S2", "space_group": "Pmn2_1", "property": "refractive index and optical absorption", "method": {"name": "r²SCAN+rVV10 by independent particles, moved to HSE06's gap, without excitons, local fields, phonons or spin–orbit coupling", "program": "dft", "known_error": "In our tests on three crystals of molecules or rare-gas atoms the refractive index was 6 to 9% too high, partly because their relaxed cells are denser than the measured ones."}, "notes": ["Local fields, which are strong in a molecule or a molecular ion, would lower the index most along its bonds, and can halve the birefringence.", "The onsets rest on HSE06's gap, which is too narrow in such crystals, and leave out excitons, which lower a real edge and so take back much of that error, or reverse it. In our two tests, that gap lay 0.3 and 0.4 eV above the measured edge of absorption.", "Coordinates of k are in the reciprocal axes of the conventional cell.", "The remaining notes are on the crystal's structure and ground state.", "In a crystal of molecules, the gap in r²SCAN+rVV10 was typically 35 to 45% narrower than by G₀W₀ in our tests."], "structure": {"cell": {"a": 23.369, "b": 7.449, "c": 3.822}, "sites": [["C", "4b", 0.0581, 0.0455, -0.0015], ["C", "4b", 0.0582, 0.8657, 0.0841], ["C", "4b", 0.1072, 0.1497, 0.071], ["C", "4b", 0.1074, 0.7922, 0.2493], ["C", "4b", 0.1119, 0.6114, 0.3576], ["C", "4b", 0.1552, 0.9092, 0.2996], ["C", "4b", 0.162, 0.5478, 0.5], ["C", "4b", 0.2058, 0.8398, 0.4485], ["C", "4b", 0.2093, 0.6628, 0.5443], ["H", "4b", 0.0751, 0.5241, 0.3284], ["H", "4b", 0.1067, 0.2916, 1.0034], ["H", "4b", 0.1655, 0.4078, 0.5757], ["H", "4b", 0.2419, 0.9287, 0.4844], ["H", "4b", 0.2487, 0.6124, 0.6567], ["N", "4b", 0.1543, 0.0859, 0.2095], ["S", "2a", 0, 0.1518, 0.7943], ["S", "2a", 0, 0.7251, 0.9815]], "relaxed_in": "r²SCAN+rVV10", "starting_structure": "a measured one from the Crystallography Open Database"}, "values": {"refractive_index_at_long_wavelengths": 2.03, "electronic_permittivity": 4.13, "refractive_index_at_589_nm": 2.15, "refractive_index_at_589_nm_by_polarisation": {"along a": 2.33, "along b": 2.29, "along c": 1.8}, "birefringence_at_long_wavelengths": 0.44, "birefringence_at_589_nm": 0.528, "abbe_number": 10, "onset_of_direct_absorption_at_1_per_μm_eV": 3.13, "onset_above_band_gap_eV": 0.08, "onset_of_direct_absorption_at_10_per_μm_eV": 3.39, "direct_absorption_at_589_nm_per_μm": 0, "efficiency_of_an_ideal_solar_cell_0.5_μm_thick_by_direct_absorption_percent": 3.0}, "ground_state": {"method": "r²SCAN+rVV10", "program": "dft", "energy_above_hull_meV_per_atom": 228, "magnetic_order": "none"}, "notes_on_the_results": {"notes": ["Every transition is moved up by 0.70 eV, which makes the least direct gap 3.13 eV, as in HSE06. The band gap in HSE06 is 3.04 eV, and without phonons nothing is absorbed between the two.", "The transition across r²SCAN+rVV10's least direct gap, at the zone-boundary point k = (0, 0.5, 0), is weak: its Kane energy 2|p|²/m is 0.32 eV, as a mean over polarisations (0.95 along a, 0.00 along b and 0.00 along c). That is summed over the 2 transitions within about 0.03 eV of the lowest. The first transition at that point whose mean Kane energy is 1 eV or more lies 0.79 eV higher.", "Some polarisation reaches 1 per μm at 3.13 eV, and each has done so by 3.38 eV. But they don't all reach it at once until 3.80 eV. By axis, it is first reached at 3.13 eV along a, 3.34 eV along b and 3.37 eV along c.", "Up to 10 eV, the mean ε₂, smoothed by 0.1 eV, has 5 peaks, of which the lowest in energy and the most prominent are 2.5 at 3.5 eV, 9.6 at 4.4 eV, 4.3 at 5.9 eV and 2.3 at 8.2 eV.", "Sunlight (AM1.5G) offers 1.6 mA/cm² above the band gap of 3.04 eV, of which a film 500 nm thick on a mirror, with no reflection at its front, absorbs 1.2 by direct transitions. With only the radiative loss of a perfect absorber with that gap, a film's efficiency would be 3.0%.", "The remaining notes are on the crystal's structure and ground state.", "Its volume ends 6% smaller than in the measured structure from which it began. The calculation leaves out thermal and zero-point expansion."]}, "run_times": {"this_property": ["HSE06 single point with band energies (64 atoms, 18 k-points, bands at 6 k-points): 85 s on 32 vCPUs (Intel Xeon).", "r²SCAN+rVV10 single point with independent-particle optics (64 atoms, 24 k-points, 12-point k-mesh for the optics, 262 bands, k·p interpolation between the k-points): 62 s on 16 vCPUs (Intel Xeon).", "r²SCAN+rVV10 single point with independent-particle optics (64 atoms, 24 k-points, 1 k-point for the optics, 84 empty bands): 38 s on 16 vCPUs (Intel Xeon).", "Together these used 72 vCPU-minutes."]}}